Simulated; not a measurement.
{"formula": "Zr0.233Y0.767N", "space_group": "Fm-3m", "property": "random alloy", "of": {"alloy": "Zr1-xYxN", "x": 0.767}, "method": {"name": "r²SCAN on a special quasirandom cell of 60 atoms, at 0 K and without the entropy of mixing", "program": "The DFT code, and icet 4.0 for the arrangement", "known_error": "We have no test on such alloys, and in our tests on eight alloys of two metals, the mixing energy missed the measured or fitted one by 17 meV per atom on average, and by 48 in Cu–Au."}, "notes": ["The distances are means over each shared site's 6 nearest atoms.", "The formation energy is relative to hcp Y (ferromagnetic in r²SCAN, unlike the real metal; the moments lower it by about 40 meV per atom), ω-Zr (lower in r²SCAN than its usual form) and N₂ molecules.", "Our list of phases has no other structure of this formula, so none was compared."], "caution": "Some of these results are doubtful; see the notes after them.", "values": {"mixing_energy_meV_per_atom": -9.5, "interaction_parameter_eV_per_shared_site": -0.106, "formation_energy_eV_per_atom": -1.963, "net_spin_moment_μB_per_atom": 0.0, "density_g_per_cm3": 6.18, "volume_Å3_per_atom": 13.9, "volume_above_vegards_law_percent": -0.9, "mean_nearest_neighbour_distances_Å": {"Zr–N": 2.33, "Y–N": 2.43}}, "structure": {"cell": {"a": 4.809}, "sites": [[{"Zr": 0.233, "Y": 0.767}, "4a", 0, 0, 0], ["N", "4b", 0.5, 0.5, 0.5]], "relaxed_in": "r²SCAN", "starting_structure": "one between the relaxed ZrN and YN, both begun in the structure of ZrN, which is a measured one from the Crystallography Open Database"}, "ground_state": {"method": "r²SCAN", "program": "dft", "energy_above_hull_meV_per_atom": 12}, "notes_on_the_results": {"notes": ["The cell has no gap in r²SCAN, so HSE06 wasn't run.", "Among measured and predicted phases the hull is of Y5ZrN6 (C2/m) and YZrN2 (R-3m), and lies 21 meV per atom below the end members in this structure, from which the mixing energy is taken.", "The mixing energy takes the end members on the cell's own k-points, and would be −9.8 meV per atom with them on their usual meshes. In our tests on small cells of metals, the k-points left errors of up to 4 meV per atom in the mixing energy.", "Neither end member was found to have moments, and the cell was started with parallel spins on Zr. Another cell, which was started without spin, gave a mixing energy of −9.5 meV per atom, at x = 0.767. No other start was tried, so a lower state may exist.", "The cell ended with next to no moment.", "The structure is the supercell's average, in ZrN's symmetry, and the atoms lie up to 0.14 Å from its sites. A learned potential took the relaxation's first steps, and DFT finished it."]}, "run_times": {"this_property": ["r²SCAN single point, 9 runs (2 atoms): from 4 s (7×7×7 k-mesh, spin-polarised) to 32 s (3,600 k-points) on 4 vCPUs (AMD EPYC), summing to 95 s.", "r²SCAN single point, 2 runs (60 atoms, 120 k-points): 2.5 to 3.2 min each on 16 vCPUs (AMD EPYC).", "r²SCAN relaxation, 3 runs (2 atoms): from 4 s (15×15×15 k-mesh, 4 steps) to 7 s (20×20×20 k-mesh, 5 steps) on 4 vCPUs (AMD EPYC), summing to 17 s.", "r²SCAN relaxation, 3 runs (60 atoms, 60 k-points, 4 steps): from 2.3 min to 4.7 min (spin-polarised) on 16 vCPUs (AMD EPYC), summing to 11 min.", "r²SCAN single point with band energies, 3 runs (2 atoms): from 4 s (9×9×9 k-mesh, bands at 5 k-points) to 5 s (9×9×9 k-mesh, bands at 146 k-points) on 4 vCPUs (AMD EPYC), summing to 14 s.", "The learned potential PET-MAD, first guess at the structure, which DFT may not use (2 atoms): 14 s on 4 vCPUs (AMD EPYC).", "The learned potential PET-OMat, relaxations of the shaken end members, with the choice of their supercell (60 atoms): 25 s on 4 vCPUs (AMD EPYC).", "icet and the learned potential PET-OMat, search for a special quasirandom structure, and its relaxation to start DFT from (60 atoms): 22 s on 4 vCPUs (AMD EPYC).", "Together these used 4.8 vCPU-hours.", "Its runs, timed or not, include those on its pure end members."]}}